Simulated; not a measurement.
{"formula": "C20H16Cd2N10O16", "space_group": "P-1", "property": "effective masses", "method": {"name": "r²SCAN+rVV10 without spin–orbit coupling or phonons, as the bare bands' conductivity masses, averaged over each edge's carriers at 300 K", "program": "The DFT code and BoltzTraP2 26.3.1"}, "notes": ["A carrier's mass is the harmonic mean over directions.", "The distance to the next band is the least at one k-point, among the states within 0.1 eV of the edge.", "A density-of-states mass gives the effective density of states at 300 K, and can lie under the conductivity mass where a band isn't parabolic.", "Values are capped at 50 mₑ. A heavier mass is only rough, and the interpolation's noise can make it far too light.", "Coordinates of k are in the reciprocal axes of the conventional cell.", "The remaining notes are on the crystal's structure and ground state.", "The gap in r²SCAN+rVV10 is typically 20 to 30% too narrow, by our tests."], "caution": "Some of these results are doubtful; see the notes after them.", "structure": {"cell": {"a": 4.744, "b": 10.166, "c": 13.267, "alpha": 101.53, "beta": 95.38, "gamma": 94.33}, "sites": [["Cd", "2i", 0.2123, 0.1434, 0.0784], ["C", "2i", 0.0176, 0.6244, 0.7353], ["C", "2i", 0.0073, 0.7927, 0.1486], ["C", "2i", 0.0431, 0.1703, 0.6353], ["C", "2i", 0.1403, 0.7414, 0.3213], ["C", "2i", 0.1744, 0.1128, 0.7998], ["C", "2i", 0.1542, 0.7178, 0.2159], ["C", "2i", 0.2041, 0.0996, 0.6959], ["C", "2i", 0.3282, 0.0199, 0.8541], ["C", "2i", 0.3342, 0.2805, 0.3165], ["C", "2i", 0.4383, 0.427, 0.4932], ["O", "2i", 0.0398, 0.7777, 0.0535], ["O", "2i", 0.1006, 0.7975, 0.5278], ["O", "2i", 0.2285, 0.9827, 0.9315], ["O", "2i", 0.2751, 0.5525, 0.0851], ["O", "2i", 0.271, 0.0947, 0.493], ["O", "2i", 0.4456, 0.693, 0.9362], ["O", "2i", 0.4513, 0.0227, 0.1802], ["O", "2i", 0.4945, 0.4214, 0.7624], ["N", "2i", 0.0595, 0.4435, 0.36], ["N", "2i", 0.0724, 0.1545, 0.5268], ["N", "2i", 0.1455, 0.2735, 0.2344], ["N", "2i", 0.2852, 0.3818, 0.3912], ["N", "2i", 0.324, 0.6114, 0.177], ["H", "2i", 0.1927, 0.6011, 0.7846], ["H", "2i", 0.2619, 0.6854, 0.3676], ["H", "2i", 0.2926, 0.4188, 0.5512], ["H", "2i", 0.3468, 0.0306, 0.6604], ["H", "2i", 0.3079, 0.7098, 0.9873], ["H", "2i", 0.3925, 0.6388, 0.5017], ["H", "2i", 0.4803, 0.3928, 0.0596], ["H", "2i", 0.499, 0.2146, 0.3241]], "relaxed_in": "r²SCAN+rVV10", "starting_structure": "a measured one from the Crystallography Open Database"}, "values": {"electron_mass_mₑ": 26, "electron_masses_by_direction_mₑ": {"at 22° from [1−1−1]": 12, "at 33° from [111]": 39, "at 13° from [01−1]": "over 50"}, "electron_mass_within_layers_mₑ": 18, "electron_density_of_states_mass_mₑ": 14, "effective_density_of_conduction_states_at_300_K_per_cm3": 1.3e+21, "conduction_bottom_at": "zone-boundary point k = (0, 0, 0.5)", "distance_to_the_next_conduction_band_eV": 0.01, "hole_mass_mₑ": 27, "hole_masses_by_direction_mₑ": {"at 10° from [011]": 13, "at 5° from the normal to the bc plane": 41, "at 21° from b": "over 50"}, "hole_mass_within_layers_mₑ": 20, "hole_density_of_states_mass_mₑ": 13, "effective_density_of_valence_states_at_300_K_per_cm3": 1.1e+21, "valence_top_at": "zone-boundary point k = (0, 0.5, 0)", "distance_to_the_next_valence_band_eV": 0.09}, "ground_state": {"method": "r²SCAN+rVV10", "program": "dft", "energy_above_hull_meV_per_atom": 388, "magnetic_order": "none"}, "notes_on_the_results": {"notes": ["The conduction band comes within 0.02 eV of its bottom at the zone-boundary point k = (0, 0.5, 0) too.", "Electrons, whose edge lies at the zone-boundary point k = (0, 0, 0.5): 12.0 mₑ at 22° from [1−1−1], 38.9 at 33° from [111] and 120 at 13° from [01−1], with a harmonic mean of 25.6. Within the layers the mass runs from 12.0 mₑ at 22° from [1−1−1] to 38.9 at 33° from [111], with a harmonic mean of 18.3. Their band comes within 0.02 eV of that edge at the zone-boundary point k = (0, 0.5, 0), where the gap counts as direct. Their density-of-states mass, with all bands and valleys, is 14.1 mₑ. At the edge's own wavevector, the next band lies 0.06 eV higher. Among the states within 0.1 eV of the edge, that vertical distance falls to about 0.01 eV.", "Holes, whose edge lies at the zone-boundary point k = (0, 0.5, 0): 13.1 mₑ at 10° from [011], 40.7 at 5° from the normal to the bc plane and 120 at 21° from b, with a harmonic mean of 27.4. Within the layers the mass runs from 13.4 mₑ at 4° from [011] to 40.8 at 4° from the normal to the bc plane, with a harmonic mean of 20.2. Their density-of-states mass, with all bands and valleys, is 12.7 mₑ. At the edge's own wavevector, the next band lies 0.17 eV lower. Among the states within 0.1 eV of the edge, that vertical distance falls to about 0.09 eV.", "The remaining notes are on the crystal's structure and ground state.", "Its volume ends 6% smaller than in the measured structure from which it began. The calculation leaves out thermal and zero-point expansion."], "on_the_method": {"known_error": "We have no test on bands as narrow as its electrons' and holes', whose masses depend strongly on the functional, and whose real carriers often hop as small polarons."}}, "run_times": {"this_property": ["r²SCAN+rVV10 single point with band energies, 4 runs (64 atoms, 16 k-points): from 25 s (bands at 50 k-points) to 87 s (bands at 320 k-points) on 16 vCPUs (AMD EPYC), summing to 4.3 min.", "BoltzTraP2, band interpolation and Boltzmann transport (64 atoms, 6 bands, 198 irreducible k-points): 3 s on 4 vCPUs (AMD EPYC).", "Together these used 68 vCPU-minutes."]}}